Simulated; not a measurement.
{"formula": "Ti3Ir", "space_group": "Pm-3n", "property": "relaxed structure and ground state", "method": {"name": "r²SCAN+rVV10", "program": "dft", "spin_orbit_shift_from": {"band gap": "r²SCAN+rVV10+SOC", "formation energy": "r²SCAN+rVV10+SOC"}, "in_general": "The crystal is relaxed with density functional theory in a plane-wave PAW code, using r²SCAN+rVV10, with spin. That is r²SCAN, a meta-GGA functional, with the nonlocal rVV10 term for dispersion forces. DFT starts from a learned potential's guess (PET-MAD or PET-OMat) where that lies near the starting structure, and from the starting structure too where the guess goes far. A few collinear magnetic orders are tried wherever a moment survives, and the relaxation keeps the starting symmetry unless such an order lowers it. All this is at 0 K, for perfectly ordered crystals, without zero-point energy, spin–orbit coupling or a Hubbard U."}, "values": {"volume_Å3_per_atom": 15.52, "density_g_per_cm3": 8.98, "formation_energy_eV_per_atom": -0.607, "cohesive_energy_eV_per_atom": 6.19, "band_gap_eV": 0.0, "formation_energy_with_spin_orbit_eV_per_atom": -0.615, "band_gap_with_spin_orbit_eV": 0.0, "magnetic_order": "ferrimagnetic", "net_spin_moment_μB_per_formula_unit": 0.34, "largest_atomic_spin_moment_μB": 0.33}, "structure": {"cell": {"a": 4.989}, "sites": [["Ti", "6c", 0.25, 0, 0.5], ["Ir", "2a", 0, 0, 0]], "relaxed_in": "r²SCAN+rVV10", "starting_structure": "a measured one from the Crystallography Open Database", "before_relaxation": {"space_group": "Pm-3n", "cell": {"a": 5.009}, "sites": [["Ti", "6c", 0.25, 0, 0.5], ["Ir", "2a", 0, 0, 0]]}}, "measured": ["Measured at an unlisted temperature: a = 5.009 Å (Eremenko et al., Soviet Powder Metallurgy and Metal Ceramics 5, 487, 1966; COD 1537950). The relaxed volume is 1.2% smaller."], "notes_on_the_results": {"notes": ["Relaxed Ti₃Ir: space group Pm-3n, 8 atoms in the primitive cell, 15.52 Å³ per atom, 8.98 g/cm³", "Neighbours: Ti has 10 Ti (2 at 2.49 and 8 at 3.06 Å) and 4 Ir at 2.79 Å. Ir has 12 Ti at 2.79 Å [icosahedron].", "Formation energy: −0.607 eV per atom, from ω-Ti (space group P6/mmm, lower in r²SCAN+rVV10 than its usual form) and fcc Ir (space group Fm-3m).", "Magnetism: ferrimagnetic, with a net moment of 0.34 μB per formula unit (μ₀M = 0.064 T). Spins are parallel out to 2.49 Å, and opposed in 2/3 of the Ti–Ti pairs at 3.06 Å. The moments within atomic spheres, whose radii are about 0.4 of each atom's shortest bond and so grow with it, are Ti 0.29 and −0.33 μB. DFT often gives a metal weak moments that the real one lacks, so these may not be real.", "This is the lowest state found from ten collinear starts. On the structure relaxed from parallel spins, rougher runs with fewer k-points give the states these energies in meV per Ti, by the share of Ti–Ti pairs that are opposed: this order (none at 2.49 Å, 2/3 at 3.06 Å and none at 4.99 Å), −4.0; parallel, 0; none at 2.49 Å, all at 3.06 Å and none at 4.99 Å (0.3 μB on only 2/3 of the Ti), +0.5; 1/3 at 2.49 Å, 2/3 at 3.06 Å and 2/3 at 4.99 Å, +1.7. With the full k-points, and relaxed only where that promised a gain, this state lies 4.3 meV per Ti below parallel spins. This order promised next to none, so its structure is the one to which the parallel start relaxed. The list leaves out further states, from +5.0 up.", "Band gap (r²SCAN+rVV10): none, so it is a metal. The density of states at the Fermi level, averaged over about 0.1 eV, is 0.94 per eV per atom. Its spin polarisation is 1%, in favour of the minority spin.", "In r²SCAN+rVV10 it is a metal with spin–orbit coupling and without it. The coupling raises the density of states at the Fermi level by 0.01 per eV per atom, to 0.95.", "Spin moments in μB with the coupling (and without it, on the same k-mesh), started from the ground state's own along c: Ti 0.31 (0.32), net 0.37 (0.37) per formula unit. Orbital moments aren't counted.", "In r²SCAN+rVV10 the coupling lowers the formation energy by 0.008 eV per atom, to −0.615."]}, "run_times": {"this_calculation": ["r²SCAN+rVV10 single point, 5 runs (8 atoms): from 4 s (256 k-points, light settings) to 11 s (686 k-points, spin-polarised) on 4 vCPUs (AMD EPYC), summing to 35 s.", "r²SCAN+rVV10 single point, 3 runs (spin-polarised): from 6 s (8 atoms, 686 k-points) to 18 s (16 atoms, 128 k-points, light settings) on 16 vCPUs, summing to 35 s.", "r²SCAN+rVV10 relaxation (8 atoms, 500 k-points, spin-polarised, 4 steps): 13 s on 16 vCPUs (Intel Xeon).", "r²SCAN+rVV10 single point, 4 runs (8 atoms, 256 k-points, spin-polarised, light settings): 35 to 69 s each on 4 vCPUs (AMD EPYC), summing to 3.5 min.", "r²SCAN+rVV10 single point (16 atoms, 128 k-points, spin-polarised, light settings): 14 s on 16 vCPUs (AMD EPYC).", "r²SCAN+rVV10 single point with band energies (8 atoms, 686 k-points, bands at 230 k-points, spin-polarised): 43 s on 16 vCPUs (Intel Xeon).", "r²SCAN+rVV10 single point with density of states (8 atoms, 128 k-points, 1,024-point k-mesh for the density of states, spin-polarised): 9 s on 16 vCPUs (AMD EPYC).", "r²SCAN+rVV10+SOC single point with density of states (8 atoms, 128 k-points, 1,024-point k-mesh for the density of states): 41 s on 16 vCPUs (AMD EPYC).", "Together these used 58 vCPU-minutes."]}}